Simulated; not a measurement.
{"formula": "Bi2Ge3Se6", "space_group": "R3m", "property": "Seebeck coefficient against doping and temperature", "of": {"carriers": "electrons"}, "method": {"name": "Boltzmann equation at a constant relaxation time, on HSE06's bands with spin–orbit coupling, as our own script fitted them to its levels and r²SCAN's", "program": "The DFT code and BoltzTraP2 26.3.1", "known_error": "In our tests on five undoped semimetals at 300 K, it had the wrong sign in two, and missed the measured coefficients by 8 to 79 μV/K, while it gave another, Fe₂VAl, a false gap of about 1 eV. In later tests with the DFT code on ScAs and WSi₂, whose bands overlap by over 1 eV, it had the right signs, and missed their small coefficients by up to 7 μV/K. Our only test on a doped crystal whose bands overlap by over 0.1 eV in r²SCAN was Cu₃SbSe₄, which is really a semiconductor, and there it missed measured coefficients by up to 370 μV/K. Our checks add no k-points between the lines that a note describes, so a value can occasionally be off by several times what they show, above all where many bands cross near an edge, as in a supercell."}, "notes": ["Each mass is that of one parabolic band with as many electrons and the same conductivity or Seebeck coefficient. Those are of the electrons alone, and count the undoped crystal's own among them.", "The values without an axis are for grains of all orientations side by side.", "While one sign of carrier conducts, the coefficient depends on how the relaxation time changes with energy, and not on its length. The second set of values has scattering in proportion to the density of states, which in doped crystals missed measurements by more, nearly always falling short, and sometimes had the wrong sign. Among undoped semimetals it had the measured sign in CoSi, NbP, NbAs, TaAs and ScAs, but on r²SCAN's bands not in Fe₂VAl.", "Doping only moves the Fermi level in the static crystal's bands, which is crude at 10²¹ per cm³. Phonon drag and polarons are left out, and whether the crystal can be so doped or so heated isn't calculated."], "caution": "Some of these results are doubtful; see the notes after them.", "values": {"net_doping_per_cm3": [1e+18, 1e+19, 1e+20, 1e+21], "seebeck_coefficient_microvolt_per_K": {"300 K": [-3, -3, -4, -7], "600 K": [-7, -7, -8, -22], "900 K": [-10, -10, -12, -27]}, "seebeck_coefficient_with_scattering_by_density_of_states_microvolt_per_K": {"300 K": [10, 9, 3, 3], "600 K": [24, 24, 21, 7], "900 K": [32, 31, 30, 18]}, "seebeck_coefficient_by_axis_microvolt_per_K": {"a": {"300 K": [-1, -1, -3, -10], "600 K": [-5, -6, -7, -26], "900 K": [-11, -11, -13, -31]}, "c": {"300 K": [-13, -12, -6, 21], "600 K": [-15, -14, -10, 11], "900 K": [-7, -6, -5, 4]}}, "conductivity_over_relaxation_time_1e18_per_ohm_m_s": {"300 K": [32, 32, 32, 33], "600 K": [32, 32, 32, 35], "900 K": [32, 32, 33, 37]}, "conductivity_over_relaxation_time_by_axis_1e18_per_ohm_m_s": {"a": {"300 K": [39, 39, 39, 44], "600 K": [40, 40, 41, 47], "900 K": [42, 42, 42, 48]}, "c": {"300 K": [16, 16, 16, 12], "600 K": [14, 14, 14, 13], "900 K": [14, 14, 14, 13]}}, "undoped_seebeck_coefficient_microvolt_per_K": {"300 K": -3, "600 K": -7, "900 K": -10}, "undoped_seebeck_coefficient_with_scattering_by_density_of_states_microvolt_per_K": {"300 K": 10, "600 K": 25, "900 K": 32}, "undoped_seebeck_coefficient_by_axis_microvolt_per_K": {"a": {"300 K": -1, "600 K": -5, "900 K": -11}, "c": {"300 K": -13, "600 K": -15, "900 K": -7}}, "undoped_conductivity_over_relaxation_time_1e18_per_ohm_m_s": {"300 K": 32, "600 K": 32, "900 K": 32}, "undoped_conductivity_over_relaxation_time_by_axis_1e18_per_ohm_m_s": {"a": {"300 K": 39, "600 K": 40, "900 K": 42}, "c": {"300 K": 16, "600 K": 14, "900 K": 14}}, "undoped_carriers_of_each_sign_per_cm3": {"300 K": 2.5e+20, "600 K": 3.1e+20, "900 K": 3.8e+20}, "fermi_level_above_the_conduction_band_bottom_eV": {"300 K": [0.13, 0.13, 0.15, 0.29], "600 K": [0.13, 0.13, 0.14, 0.29], "900 K": [0.12, 0.12, 0.13, 0.27]}, "conductivity_mass_in_electron_masses": {"300 K": [0.51, 0.52, 0.56, 0.95], "600 K": [0.63, 0.64, 0.66, 0.97], "900 K": [0.77, 0.77, 0.79, 1.1]}, "seebeck_mass_in_electron_masses": {"300 K": [0.83, 0.83, 0.82, 0.83], "600 K": [0.86, 0.86, 0.86, 0.95], "900 K": [0.9, 0.9, 0.9, 0.91]}, "highest_power_factor_over_relaxation_time_1e10_W_per_m_K2_s": {"300 K": 0.14, "600 K": 1.7, "900 K": 2.6}, "doping_at_that_power_factor_per_cm3": {"300 K": 1e+21, "600 K": 1e+21, "900 K": 1e+21}, "seebeck_coefficient_at_that_power_factor_microvolt_per_K": {"300 K": -7, "600 K": -22, "900 K": -27}, "overlap_of_these_bands_eV": 0.3}, "structure": {"cell": {"a": 3.968, "c": 62.151}, "sites": [["Bi", "3a", 0, 0, 0], ["Bi", "3a", 0, 0, 0.2685], ["Ge", "3a", 0, 0, 0.4526], ["Ge", "3a", 0, 0, 0.5388], ["Ge", "3a", 0, 0, 0.7291], ["Se", "3a", 0, 0, 0.0832], ["Se", "3a", 0, 0, 0.1852], ["Se", "3a", 0, 0, 0.3606], ["Se", "3a", 0, 0, 0.6346], ["Se", "3a", 0, 0, 0.8063], ["Se", "3a", 0, 0, 0.9083]], "relaxed_in": "r²SCAN+rVV10", "starting_structure": "a calculated one from the Alexandria database"}, "ground_state": {"method": "r²SCAN+rVV10", "program": "dft", "energy_above_hull_meV_per_atom": 78, "magnetic_order": "none"}, "notes_on_the_results": {"notes": ["The bands are r²SCAN's, corrected by a fit to HSE06's own levels at 35 k-points. Near the edges the fit misses a point that is left out of it by about 2 meV, on average.", "The bands have an overlap of 0.30 eV. A narrow gap or an overlap can change much with the method, and these results with it.", "The sums count the calculated bands' states within 1.2 eV of the band edges, with BoltzTraP2's limit on the Fermi function's argument (fd._FD_XMAX) set to 60. For the second set, our script finds the mean squared velocity at each energy in bins of 0.005 meV, on up to eight randomly shifted k-meshes.", "BoltzTraP2 interpolated the bands from 2,916 k-points that symmetry leaves distinct, and misses further points near the edges by about 1 meV. The crystal's lattice planes lie up to 20.7 Å apart, so each k-point near a band edge was put on a line of 16 across the zone, at right angles to those planes. As a check, the sums were repeated with lines of half as many, and with a Fourier series that is smoother from one line to the next, and on a coarser mesh of the interpolated bands, each time with other random shifts. That changes the given tables of Seebeck coefficients and conductivities by 2% or less, with a coefficient's size taken as at least 86 μV/K and at most 500.", "If the real crystal has a gap, even HSE06 may leave it too narrow or closed, since the structure was relaxed without one, which can move the bonds that set it.", "The undoped crystal's own electrons and holes change the coefficient by 10 μV/K or more up to 10²¹ per cm³ at 300 K, up to 10²¹ at 600 K and up to 10²¹ at 900 K, and the second set's often at heavier doping and lower temperature too. Those values hang on the overlap, and on giving electrons and holes the same relaxation time.", "The undoped values hang on the overlap, and the coefficient above all on the assumption that electrons and holes have the same relaxation time. At 300, 600 and 900 K the two sets disagree even in its sign, so the bands alone don't settle it.", "The highest power factor is sought among the dopings of 10¹⁷ to 10²¹ per cm³ that give the coefficient the carriers' own sign, and leave the Fermi level within 0.5 eV of the overlap. At 300, 600 and 900 K it is still rising at one of those limits. At 300, 600 and 900 K its coefficient is under 100 μV/K in size, so the carriers' own conduction of heat would leave a poor thermoelectric."]}, "run_times": {"this_property": ["r²SCAN single point, 2 runs (11 atoms): 10 s (49 k-points) and 31 s (361 k-points) on 4 vCPUs (AMD EPYC).", "r²SCAN single point with band energies, 2 runs (11 atoms, 196 k-points): 16 s (bands at 104 k-points) and 31 s (bands at 269 k-points) on 16 vCPUs (AMD EPYC).", "r²SCAN single point with band energies (11 atoms, 196 k-points, bands at 19 k-points): 25 s on 4 vCPUs (AMD EPYC).", "r²SCAN+SOC single point with band energies, 12 runs (11 atoms, 256 k-points): from 29 s (bands at 5 k-points) to 1.7 min (bands at 85 k-points) on 16 vCPUs (AMD EPYC), summing to 13 min.", "Gaussian-process model of a hybrid's correction to the bands, 3 runs: 2 to 3 s each on 4 vCPUs (AMD EPYC), summing to 8 s.", "HSE06+SOC single point with band energies, 4 runs (11 atoms, 25 k-points, light settings): from 2.3 min (bands at 6 k-points) to 3.1 min (bands at 9 k-points) on 32 vCPUs (AMD EPYC), summing to 11 min.", "r²SCAN+SOC single point with band energies, 26 runs (11 atoms, 256 k-points): from 89 s (bands at 89 k-points) to 5.5 min (bands at 88 k-points) on 16 vCPUs (Intel Xeon), summing to 72 min.", "BoltzTraP2, band interpolation and Boltzmann transport, 4 runs (11 atoms, 12 bands): from 78 s (1,468 irreducible k-points) to 4.1 min (2,916 irreducible k-points) on 4 vCPUs, summing to 11 min.", "Together these used 29 vCPU-hours."]}}